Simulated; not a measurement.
{"formula": "Ca5Ga6O14", "space_group": "Cmc2_1", "property": "electric field gradients and quadrupole couplings", "method": {"name": "r²SCAN", "program": "dft", "known_error": "In our tests on 74 crystals, 83 quadrupole couplings of various elements lay typically 10% from the measured ones, and within 25% four times in five, though small ones can be far off."}, "notes": ["The gradients are for atoms at rest. Vzz is the tensor's principal value of largest size. A coupling is the size of eQVzz/h, for the isotope's tabulated quadrupole moment Q (Stone, IAEA, INDC(NDS)-0833, 2021). A site's number counts its element's sites in the structure's order.", "The remaining notes are on the crystal's structure and ground state.", "The gap in r²SCAN is typically 20 to 30% too narrow, by our tests."], "caution": "Some of these results are doubtful; see the notes after them.", "structure": {"cell": {"a": 11.491, "b": 11.268, "c": 10.472}, "sites": [["Ca", "4a", 0, 0.0269, 0], ["Ca", "8b", 0.1427, 0.3161, 0.0453], ["Ca", "8b", 0.1586, 0.3998, 0.4974], ["Ga", "4a", 0, 0.1996, 0.3049], ["Ga", "4a", 0, 0.4997, 0.2799], ["Ga", "8b", 0.1437, 0.1453, 0.7371], ["Ga", "8b", 0.244, 0.097, 0.2688], ["O", "4a", 0, 0.1129, 0.6724], ["O", "4a", 0, 0.2005, 0.1314], ["O", "4a", 0, 0.3534, 0.3672], ["O", "4a", 0, 0.4883, 0.1082], ["O", "8b", 0.1253, 0.1245, 0.3795], ["O", "8b", 0.1263, 0.4342, 0.8665], ["O", "8b", 0.1608, 0.1494, 0.9097], ["O", "8b", 0.2138, 0.2781, 0.6626], ["O", "8b", 0.2345, 0.028, 0.654]], "relaxed_in": "r²SCAN", "starting_structure": "a calculated one from the Materials Project"}, "values": {"sites": {"Ca1": {"Vzz_1e21_V_per_m2": -2.45, "asymmetry": 0.11, "isotope": "43Ca", "quadrupole_coupling_size_MHz": 2.42, "highest_NQR_line_MHz": 0.517}, "Ca2": {"Vzz_1e21_V_per_m2": -3.09, "asymmetry": 0.55, "isotope": "43Ca", "quadrupole_coupling_size_MHz": 3.05, "highest_NQR_line_MHz": 0.633}, "Ca3": {"Vzz_1e21_V_per_m2": -4.03, "asymmetry": 0.75, "isotope": "43Ca", "quadrupole_coupling_size_MHz": 3.98, "highest_NQR_line_MHz": 0.8}, "Ga1": {"Vzz_1e21_V_per_m2": -3.31, "asymmetry": 0.39, "Vzz_axis": "at 15° to its shortest bond (to O)", "isotope": "69Ga", "quadrupole_coupling_size_MHz": 13.7, "highest_NQR_line_MHz": 7.01}, "Ga2": {"Vzz_1e21_V_per_m2": -8.2, "asymmetry": 0.34, "Vzz_axis": "towards a neighbouring O", "isotope": "69Ga", "quadrupole_coupling_size_MHz": 33.9, "highest_NQR_line_MHz": 17.3}, "Ga3": {"Vzz_1e21_V_per_m2": 6.22, "asymmetry": 0.88, "Vzz_axis": "at 82° to its shortest bond (to O)", "isotope": "69Ga", "quadrupole_coupling_size_MHz": 25.7, "highest_NQR_line_MHz": 14.4}, "Ga4": {"Vzz_1e21_V_per_m2": -4.62, "asymmetry": 0.2, "Vzz_axis": "towards a neighbouring O", "isotope": "69Ga", "quadrupole_coupling_size_MHz": 19.1, "highest_NQR_line_MHz": 9.62}, "O1": {"Vzz_1e21_V_per_m2": 6.92, "asymmetry": 0.68, "isotope": "17O", "quadrupole_coupling_size_MHz": 4.29, "highest_NQR_line_MHz": 1.2}, "O2": {"Vzz_1e21_V_per_m2": 6.22, "asymmetry": 0.07, "isotope": "17O", "quadrupole_coupling_size_MHz": 3.85, "highest_NQR_line_MHz": 1.15}, "O3": {"Vzz_1e21_V_per_m2": 6.06, "asymmetry": 0.5, "isotope": "17O", "quadrupole_coupling_size_MHz": 3.75, "highest_NQR_line_MHz": 1.08}, "O4": {"Vzz_1e21_V_per_m2": 6.9, "asymmetry": 0.22, "isotope": "17O", "quadrupole_coupling_size_MHz": 4.27, "highest_NQR_line_MHz": 1.27}, "O5": {"Vzz_1e21_V_per_m2": -5.81, "asymmetry": 0.96, "isotope": "17O", "quadrupole_coupling_size_MHz": 3.59, "highest_NQR_line_MHz": 0.957}, "O6": {"Vzz_1e21_V_per_m2": 5.82, "asymmetry": 0.87, "isotope": "17O", "quadrupole_coupling_size_MHz": 3.6, "highest_NQR_line_MHz": 0.972}, "O7": {"Vzz_1e21_V_per_m2": 6.43, "asymmetry": 0.12, "isotope": "17O", "quadrupole_coupling_size_MHz": 3.98, "highest_NQR_line_MHz": 1.19}, "O8": {"Vzz_1e21_V_per_m2": 6.06, "asymmetry": 0.7, "isotope": "17O", "quadrupole_coupling_size_MHz": 3.75, "highest_NQR_line_MHz": 1.04}, "O9": {"Vzz_1e21_V_per_m2": -6.38, "asymmetry": 0.39, "isotope": "17O", "quadrupole_coupling_size_MHz": 3.95, "highest_NQR_line_MHz": 1.15}}}, "ground_state": {"method": "r²SCAN", "program": "dft", "energy_above_hull_meV_per_atom": 2, "magnetic_order": "none"}, "notes_on_the_results": {"notes": ["By Löwdin's projections, Ga2's p orbital along the axis of Vzz holds 0.46 electrons, and the two across it 0.42 each on average; Ga3's p orbital along the axis of Vzz holds 0.41 electrons, and the two across it 0.45 each on average; Ga4's p orbital along the axis of Vzz holds 0.45 electrons, and the two across it 0.43 each on average. These counts move charge from anions to cations, so they compare only between sites with like neighbours, and to about 0.03 electron. So small an imbalance says little about the gradient.", "Where the asymmetry is near 1, Vzz's sign and axis say little."]}, "run_times": {"this_property": ["r²SCAN single point with electric field gradients (50 atoms, 72 k-points): 17 s on 16 vCPUs (AMD EPYC).", "r²SCAN single point (50 atoms, 72 k-points): 34 s on 16 vCPUs (AMD EPYC).", "Together these used 14 vCPU-minutes."]}}